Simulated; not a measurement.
{"formula": "AgBiIn4S8", "space_group": "R3m", "property": "relaxed structure and formation energy", "method": {"name": "r²SCAN", "program": "dft", "known_error": "On compounds other than oxides and halides in our tests, it missed measured formation enthalpies by 0.06 eV per atom and volumes by 1.6% on average. Its competing phases and elements may have used any of our builds. Put on one zero, their energies agreed within 0.13 meV per atom in nine of ten, but about one magnetic run in fifty ended in another state."}, "notes": ["A learned potential took the relaxation's first steps, and DFT finished it. No distortion of lower symmetry was looked for, except any that an order of spins or orbitals brings, so the crystal may be unstable against one.", "The values with spin–orbit coupling rest on a further run, with no atom moved. All the others leave it out. In our tests on four compounds of Pb, formation energies lay 0.12 eV per atom below measured enthalpies on average without the coupling, and 0.03 below with it.", "The hull is built from a list of measured and predicted phases of these elements, in the same method. Most of those were relaxed by a learned potential and then loosely by DFT, which in a few left the potential's cell as it was.", "In our tests the cohesive energies of 22 transition metals missed by 0.4 eV per atom on average, and a compound carries its elements' errors in proportion.", "Without spin–orbit coupling, which lowers free atoms of Tl, Pb, Bi and Po, the cohesive energy is too high.", "A label such as In1 counts that element's sites, in the structure's order.", "Our list of phases has no other structure of this formula, so none was compared.", "r²SCAN puts Cu's and Ag's filled d levels too high, so such a compound's gap is typically 0.6 to 1.1 eV too narrow, and can close."], "caution": "Some of these results are doubtful; see the notes after them.", "structure": {"cell": {"a": 7.782, "c": 19.203}, "sites": [["Ag", "3a", 0, 0, 0], ["Bi", "3a", 0, 0, 0.3663], ["In", "3a", 0, 0, 0.7494], ["In", "9b", 0.1595, 0.8405, 0.2069], ["S", "3a", 0, 0, 0.1308], ["S", "3a", 0, 0, 0.6152], ["S", "9b", 0.1611, 0.8389, 0.4648], ["S", "9b", 0.1732, 0.8268, 0.9487]], "relaxed_in": "r²SCAN", "before_relaxation": {"source": "a calculated one from the Alexandria database", "space_group": "R3m", "cell": {"a": 7.854, "c": 19.323}, "sites": [["Ag", "3a", 0, 0, 0], ["Bi", "3a", 0, 0, 0.3668], ["In", "3a", 0, 0, 0.7495], ["In", "9b", 0.1591, 0.8409, 0.2073], ["S", "3a", 0, 0, 0.131], ["S", "3a", 0, 0, 0.6147], ["S", "9b", 0.1604, 0.8396, 0.4646], ["S", "9b", 0.1732, 0.8268, 0.9491]]}}, "values": {"formation_energy_eV_per_atom": -0.639, "energy_above_hull_meV_per_atom": 22, "cohesive_energy_eV_per_atom": 3.38, "band_gap_eV": 0.36, "gap_is_direct": false, "least_direct_gap_eV": 0.65, "density_g_per_cm3": 5.11, "volume_Å3_per_atom": 23.98, "magnetic_order": "none", "formation_energy_with_spin_orbit_eV_per_atom": -0.613, "band_gap_with_spin_orbit_eV": 0.33, "least_direct_gap_with_spin_orbit_eV": 0.66, "dimensions_of_bonding": 3, "is_polar": true, "nearest_neighbours_Å": {"In–S": 2.5, "Ag–S": 2.51, "Bi–S": 2.7}, "neighbours": {"Ag": "4 S (1 at 2.51 and 3 at 2.53 Å) [AgS₄ tetrahedron, angles 106 to 113°]", "Bi": "6 S (3 at 2.70 and 3 at 2.88 Å) [BiS₆ octahedron, angles 82 to 95°]", "In1": "4 S (3 at 2.50 and 1 at 2.58 Å) [InS₄ tetrahedron]", "In2": "6 S at 2.59 to 2.75 Å [InS₆ octahedron, angles 83 to 95°]", "S1": "1 Ag at 2.51 Å and 3 In at 2.60 Å", "S2": "4 In (1 at 2.58 and 3 at 2.75 Å)", "S3": "3 In (1 at 2.50 and 2 at 2.69 Å) and 1 Bi at 2.88 Å", "S4": "1 Ag at 2.53 Å, 2 In at 2.59 Å and 1 Bi at 2.70 Å"}, "shortest_distances_of_other_pairs_Å": {"In–In": 3.72, "Bi–In": 3.74}, "lowest_mixture_of_other_formulas": [{"formula": "AgIn5S8", "space_group": "F-43m", "share_of_atoms": 0.75, "formation_energy_eV_per_atom": -0.725, "structure_is_from": "the Materials Project"}, {"formula": "Bi2S3", "space_group": "Pnma", "share_of_atoms": 0.179, "formation_energy_eV_per_atom": -0.427, "structure_is_from": "the Materials Project"}, {"formula": "AgInS2", "space_group": "I-42d", "share_of_atoms": 0.071, "formation_energy_eV_per_atom": -0.576, "structure_is_from": "the Materials Project"}], "energy_above_that_mixture_meV_per_atom": 22}, "notes_on_the_results": {"notes": ["With a gap as narrow as this crystal's, r²SCAN can put the wrong valley lowest, as it does in Ge.", "Through its 4 S, Ag shares corners with 3 Bi and 9 In. Through its 6 S, Bi shares edges with 6 In, and corners with 3 Ag and 3 In. Through its 4 S, In1 shares corners with 3 Bi and 9 In (In–S–In 122 to 123°). Through its 6 S, In2 shares edges with 2 Bi and 4 In, and corners with 3 Ag and 3 In (In–S–In 122 to 123°).", "The formation energy is relative to fcc Ag, rhombohedral Bi, tetragonal In and orthorhombic S₈.", "No moments survive from a start with parallel spins.", "The band gap is indirect, from a point near k = (0.05, 0.37, 1.32) to Γ. The least direct gap lies at Γ. Here k is in the reciprocal axes of the conventional cell.", "Spin–orbit coupling changes the gap by at most a third, and on average narrows the direct gaps by under a third of the least one, so the bands are taken not to be inverted by it."]}, "run_times": {"relaxation_and_ground_state": ["The learned potential PET-MAD, first guess at the structure, which DFT may not use (14 atoms): 14 s on 4 vCPUs (AMD EPYC).", "r²SCAN single point, 6 runs (14 atoms): from 11 s (50 k-points, light settings) to 22 s (128 k-points) on 4 vCPUs (AMD EPYC), summing to 93 s.", "r²SCAN relaxation (14 atoms, 4×4×4 k-mesh, 7 steps): 11 s on 16 vCPUs (AMD EPYC).", "r²SCAN single point with band energies (14 atoms, 4×4×4 k-mesh, bands at 61 k-points): 13 s on 16 vCPUs (AMD EPYC).", "r²SCAN single point with band energies, 2 runs (14 atoms, 4×4×4 k-mesh): 19 s (bands at 11 k-points) and 24 s (bands at 20 k-points) on 4 vCPUs (AMD EPYC).", "r²SCAN+SOC single point with band energies, 2 runs (14 atoms, 50 k-points): 20 s (bands at 11 k-points) and 22 s (with a search for the band edges over many further k-points) on 16 vCPUs (AMD EPYC).", "Together these used 28 vCPU-minutes."]}}